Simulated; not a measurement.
{"title": "Selective deposition: binding and first reactions of MoO₂Br₂ [dibromodioxomolybdenum] on bare Ru(0001)", "notation": "A star marks what is bound to the surface.", "series": [{"series": "Selective deposition: MoO₂Br₂ [dibromodioxomolybdenum] on each surface", "what_changes": "the surface"}, {"series": "Selective deposition: each precursor on bare Ru(0001)", "what_changes": "the precursor"}], "method": {"slab": "The slab was cut from the bulk crystal, with 4 atomic layers. The lowest 2 are held at the bulk's places. For this record DFT relaxed all but the 32 held atoms of the slab's 64 (Ru₆₄), in a periodic cell of 10.79 by 10.79 Å at 120° (1.01 nm²) that is 25 Å high.", "dft": "Plane-wave PAW DFT, with a cutoff of 540 eV (around which the plane waves fade out), a 3×3 mesh of k-points shifted from Γ by 0.5 and 0.5 of a step, Gaussian smearing of 0.2 eV and a dipole correction. Each gas is one molecule in a box, at the same cutoff. Structures were converged on r²SCAN+rVV10's own forces, to 0.03 eV/Å unless a doubt says otherwise, by our optimiser, in which a learned potential only chooses the next point. Each energy is then a single point with a search for lower electronic states, magnetic ones included. The values in optB88-vdW, rev-vdW-DF2 and RPBE are such single points on r²SCAN+rVV10's structures, and not those methods' own minima or saddles. RPBE has no dispersion term, so can put a state that dispersion binds, as it does a large adsorbed molecule, far too high.", "search_for_poses": "Poses of the whole molecule were proposed by the learned potential PET-MAD-S 1.6.0 and another learned potential, from 208 starts and by brief heating. DFT relaxed 6 of the lowest. The bound state is the lowest that stayed whole, of those and of the reactions' own starts, and a lower one may exist.", "search_for_reactions": "The sorts of reaction were chosen by rule, from the molecule's groups and the face's sites. Each was searched with the potential PET-MAD (PET-MAD-S 1.6, learned from r²SCAN without spin), with D3(BJ) added, from many docked starts at a few sites of each kind and from the lowest poses, by climbing from half-made bonds and by driving them. DFT followed the likeliest paths of the likeliest sorts, going by their tops and by how firmly their products are held. A product is its own path's, and a lower one may lie at another site. No barrier was searched for between the gas, the bound state and a path's own start. A lower path, or another reaction altogether, may exist.", "warnings": "The optimiser's points go through the program's interface for dynamics, which can warn of a trajectory's energy whenever the search jumps to an unrelated structure. A real change of electronic state at a given structure shows against its single point, and is then listed as a doubt.", "states": "All of these are r²SCAN+rVV10's, unless a key names another method. An atom's number is its place in the cell, and a bonded neighbour is any atom within about 1.3 times the sum of the covalent radii, which at a saddle can be a mere contact. Energies count from the surface before the step, with any arriving gas far away. An imaginary wavenumber is from DFT's curvature along a direction that the optimiser's model gave, so its size is a lower limit. Where a molecule has no bound empty level, its LUMO is a state of its box. A d band's centre is taken from 10 eV below the Fermi level to 5 eV above. The dipole is the whole cell's, and is positive where its positive end is on top. Positions are those of the molecule and the atoms that hold it, with the vacuum along +z."}, "known_errors": ["This method's transition states missed our check against measurements: r²SCAN+rVV10 put 18 of 19, mostly of small molecules on silicon and metals, lower against the gas than experiments do, and was off by 0.38 eV on average (76% of their mean size, or 3.7 decades in a rate at 250 °C), and rev-vdW-DF2 by 0.30 eV (59%). A second check judged r²SCAN+rVV10's mean errors by pass marks that we fixed beforehand. Its measurements are mostly of small molecules, and its desorptions mostly of weakly bound ones, near 200 K. The 55 free-energy barriers to desorption from metals were 22% off, mostly too high, which passes, but is no better than guessing one value for all (rev-vdW-DF2 was 30% off, mostly too low, and misses). Without Au and Ag r²SCAN+rVV10's error is 32%, which would miss. The 31 on bare oxides and graphite were 18% off, which passes (rev-vdW-DF2 was 29% off, and misses). The 20 prefactors of desorption were 1.5 decades off, mostly too high, which only just passes, but is no better than guessing one value for all. The 16 free-energy barriers to a first reaction on metals were 26% off, mostly too low, which misses (rev-vdW-DF2 was 26% off, mostly too low, and misses). The 14 free-energy barriers to a layer's decomposition on metals were 51% off, mostly too high, which misses, and is no better than guessing one value for all (rev-vdW-DF2 was 50% off, and misses). The worst was four times too high, in a perfect layer that left its fragments no free site, and 3 more layers gave no value. The 10 chances that a precursor reacts at a collision were 4.2 decades off, too high in 8, which misses, and is no better than guessing one value for all (rev-vdW-DF2 was 4.0 decades off, too high in 8, and misses). About half of those references are our estimates from the dose that saturates a face, whereas the calculation is for its best site. The 12 chances that H₂ or CH₄ reacts at a collision with a metal were 1.6 decades off, too high in 12, which passes (rev-vdW-DF2 was 1.0 decades off, too high in 10, and passes). The 43 full layers' densities were 27% off, which misses. On metals the outcome was right for 42 of 43 molecules that react on heating, and 18 of 27 that leave whole, which misses. Another 5 of its slowest cases hadn't ended. No rate was checked for a precursor of Mo, Ru or Hf, on a native oxide, or for any precursor on a layer.", "In r²SCAN+rVV10, 39 bound states moved by 0.02 eV on average (1% of the binding), and by 0.2 eV at most. The tops of 34 fastest reactions moved by 0.11 eV (11% of the barrier): four were lower by 0.1 to 0.5 eV, and three were higher, the worst by 0.8 and 1.2 eV. Once a slower reaction's top fell by 0.5 eV, which made it the fastest. Both searches share their potentials and their rules for sites, so they can miss the same path.", "Outside the rates, energies are electronic ones, extrapolated to no smearing, with no zero-point, thermal or entropy terms and no spin–orbit coupling. They hold for this slab and coverage, and the slab's size wasn't varied for this case.", "The face is one ideal slab, without steps, defects or impurities other than any that its description names, and it carries one such molecule in each cell.", "These are calculated steps on ideal slabs, and no forecast of whether or where a film grows, even where the methods agree. A rule that we built on such steps called 22 of 50 published cases of selective deposition rightly (44%), where always saying “no selectivity” gets 25."], "doubts": ["Some of these results are doubtful; see the notes after them."], "binding": {"value": {"quantity": "adsorption energy, which is negative where it binds. With its sign turned it's the barrier to desorption, if none lies in the way of adsorption", "eV": {"r²SCAN+rVV10": -4.28, "optB88-vdW": -3.56, "rev-vdW-DF2": -3.67, "RPBE": -1.62}, "agreement": "The slab's 3 methods with dispersion agree on the sign, and span 0.72 eV, or 17% of r²SCAN+rVV10's value. RPBE, without dispersion, has the same sign as r²SCAN+rVV10."}, "relaxed_poses_above_the_lowest_in_r²SCAN+rVV10_eV": "0.00 (it reacted), 0.07 (it reacted), 0.07, 0.08, 0.37, 0.51 (it reacted). These are the relaxations' own energies, before any search for a lower magnetic state.", "held_by": "3 bonds between its Mo and the face's Ru, 2 bonds between its O and the face's Ru and 4 bonds between its Br and the face's Ru", "shortest_distances_Å": {"its Mo to the face's Ru": 2.47, "its O to the face's Ru": 2.06, "its Br to the face's Ru": 2.62}, "its_most_stretched_bond": "Mo–Br, by 21%", "states": {"the surface alone": {"bonded_neighbours_Å": {"Ru53": "9 Ru at 2.57 to 2.70", "Ru54": "9 Ru at 2.57 to 2.70"}, "bader_charges_e": {"Ru53": -0.06, "Ru54": -0.06}, "work_function_eV": 5.15, "d_band_centres_from_the_fermi_level_eV": {"Ru53": -1.65, "Ru54": -1.65}, "dipole_e_Å": 0.02}, "the free molecule": {"bonded_neighbours_Å": {"Mo65": "O67 1.68, O66 1.68, Br68 2.39, Br69 2.39"}, "bader_charges_e": {"Mo65": 2.33}, "homo_lumo_gap_eV": {"r²SCAN+rVV10": 3.8}}, "the bound molecule": {"bonded_neighbours_Å": {"Ru53": "O67 2.06, 9 Ru at 2.60 to 2.88, Mo65 2.65", "Ru54": "Mo65 2.47, 9 Ru at 2.55 to 2.82", "Mo65": "O66 1.79, O67 1.79, Ru54 2.47, Ru53 2.65, Ru49 2.66, Br69 2.88, Br68 2.89"}, "bader_charges_e": {"Ru53": 0.18, "Ru54": -0.04, "Mo65": 1.66, "sum over the atoms from the gas": -1.06}, "work_function_eV": 4.83, "dipole_e_Å": 0.17}}, "vibrations": {"method": "r²SCAN+rVV10, harmonic, with imaginary wavenumbers written as negative", "moving_atoms": "Br2MoO2", "zero_point_energy_less_the_reactants_eV": 0.0, "wavenumbers_per_cm": [764, 744, 407, 368, 285, 213, 170, 151, 139, 121, 92, 90, 70, 61, 53]}, "positions_Å": "Ru49 1.26 0.73 12.40; Ru50 -0.03 3.14 12.31; Ru53 4.13 0.74 12.40; Ru54 2.69 3.15 12.23; Ru55 1.35 5.43 12.33; Ru58 5.42 3.14 12.31; Ru59 4.04 5.43 12.33; Mo65 2.70 1.85 14.32; O66 1.26 0.80 14.45; O67 4.14 0.79 14.45; Br68 0.86 4.06 14.60; Br69 4.53 4.06 14.60"}, "reactions": [{"sort": "scission of its Mo–Br bond", "equation": "MoO₂Br₂ → MoO₂Br* + Br*", "reacting_bonds": {"where_the_path's_search_began": "with only the ligand brought to a Ru atom bonded to nine Ru", "bonds_to_break": ["Mo65–Br68"], "pairs_that_the_search_drew_together": ["Br68–Ru62"]}, "outcome": "No barrier was found along this path. DFT followed it downhill to the reacted state. It starts 0.59 eV below the reactants apart, with the gas's nearest atom 3.8 Å from one of the surface's.", "values": [{"quantity": "reaction energy with all the products on the surface, from the reactants apart", "eV": {"r²SCAN+rVV10": -4.33, "optB88-vdW": -3.67, "rev-vdW-DF2": -3.76, "RPBE": -1.99}, "agreement": "The slab's 3 methods with dispersion agree on the sign, and span 0.66 eV, or 15% of r²SCAN+rVV10's value. RPBE, without dispersion, has the same sign as r²SCAN+rVV10."}], "states": [{"state": "the path's start", "is": "no minimum, but the point from which DFT's free relaxation began, as the potential's search placed it", "energy_eV": -0.59, "lengths_Å": {"Mo65–Br68": 2.4, "Br68–Ru62": 4.57}}, {"state": "the path's end", "is": "a minimum", "energy_eV": -4.33, "lengths_Å": {"Mo65–Br68": 4.22, "Br68–Ru62": 3.77}, "bonded_neighbours_Å": {"Ru62": "9 Ru at 2.54 to 2.74", "Mo65": "O66 1.69, O67 1.80, Ru53 2.41, Ru58 2.93, Ru54 3.13, Br69 2.53", "Br68": "Ru61 2.57, Ru57 2.59, Ru60 2.59"}, "bader_charges_e": {"Ru62": -0.01, "Mo65": 1.89, "Br68": -0.34, "sum over the atoms from the gas": -0.67}, "work_function_eV": 5.14, "dipole_e_Å": 0.0, "other_bonds_since_the_reactants": "Ru53–Mo65, Ru54–Mo65, Ru54–Br69, Ru57–Br68, Ru58–Mo65, Ru58–O67, Ru60–Br68 and Ru61–Br68 formed"}], "positions_Å": {"the path's end": "Ru53 4.04 0.73 12.33; Ru54 2.65 3.14 12.32; Ru57 6.76 0.77 12.31; Ru58 5.42 3.15 12.36; Ru60 8.09 -1.57 12.32; Ru61 9.44 0.78 12.31; Ru62 8.10 3.16 12.30; Mo65 4.23 1.63 14.56; O66 4.64 0.41 15.65; O67 5.41 2.97 14.41; Br68 8.12 0.01 14.38; Br69 1.91 2.61 14.80"}}, {"sort": "scission of its Mo–O bond", "equation": "MoO₂Br₂ → MoOBr₂* + O*", "outcome": "All the structures that it had calculated, on any proposed path, were then linked to their near neighbours. The top that is given is the highest structure on the lowest such chain from the whole molecule to a product of this sort, perhaps at another site. That product lies at about -4.1 eV in r²SCAN+rVV10, but the products that are given are the first search's. Any doubts or notes on a saddle or a path are the first search's. The product has a lower form, which a learned potential found and DFT relaxed, and the way to it wasn't calculated. The reaction energy is that form's.", "doubts": ["Its top is the highest structure on the lowest way through all that DFT's search calculated, and may be no true saddle.", "Some of these results are doubtful; see the notes after them."], "values": [{"quantity": "barrier, from the bound molecule to the approximate top", "eV": {"r²SCAN+rVV10": 0.89, "optB88-vdW": 0.8, "rev-vdW-DF2": 0.84, "RPBE": 0.67}, "agreement": "The slab's 3 methods with dispersion span 0.09 eV, or 10% of r²SCAN+rVV10's value."}, {"quantity": "energy of the approximate top, from the reactants apart", "eV": {"r²SCAN+rVV10": -3.39, "optB88-vdW": -2.76, "rev-vdW-DF2": -2.83, "RPBE": -0.95}, "agreement": "The slab's 3 methods with dispersion agree on the sign, and span 0.63 eV, or 19% of r²SCAN+rVV10's value. RPBE, without dispersion, has the same sign as r²SCAN+rVV10."}, {"quantity": "reaction energy with all the products on the surface, from the reactants apart", "eV": {"r²SCAN+rVV10": -4.02, "optB88-vdW": -3.27, "rev-vdW-DF2": -3.39, "RPBE": -1.27}, "agreement": "The slab's 3 methods with dispersion agree on the sign, and span 0.75 eV, or 19% of r²SCAN+rVV10's value. RPBE, without dispersion, has the same sign as r²SCAN+rVV10."}], "notes": ["In the potential, 1 of the 17 paths that were found reached the product with no saddle."], "states": [{"state": "the approximate top", "lengths_Å": {"Mo65–O66": 2.55, "Mo65–Ru51": 2.42, "O66–Ru56": 2.07}, "bonded_neighbours_Å": {"Ru51": "O66 2.02, Mo65 2.42, 9 Ru at 2.58 to 2.83", "Ru56": "O66 2.07, 9 Ru at 2.60 to 2.79", "Mo65": "O67 1.77, O66 2.55, Ru51 2.42, Ru62 2.59, Ru50 2.82, Br68 2.42, Br69 2.63", "O66": "Ru51 2.02, Ru55 2.04, Ru56 2.07, Mo65 2.55"}, "bader_charges_e": {"Ru51": 0.11, "Ru56": 0.18, "Mo65": 1.57, "O66": -0.95}, "work_function_eV": 5.1, "dipole_e_Å": 0.04}, {"state": "the settled product", "bonded_neighbours_Å": {"Ru49": "Mo65 2.46, 9 Ru at 2.60 to 2.96, Br69 2.68", "Mo65": "O67 1.80, Ru50 2.25, Ru49 2.46, Ru54 2.85, Ru61 3.11, Br68 2.54", "O66": "Ru64 1.98, Ru59 1.98, Ru63 1.99"}, "bader_charges_e": {"Ru49": -0.04, "Mo65": 1.28, "O66": -0.91}, "work_function_eV": 4.86, "dipole_e_Å": 0.16}], "notes_on_the_results": {"doubts": ["Its top has no imaginary vibration among the atoms that were moved, so it's very flat, or needs more of the face to move.", "In its product's settled form a further bond (Mo–Br) is 36% longer than in the gas, and so has all but parted.", "At the path's start Mo65–O66 parted already. No saddle was located for that, and one may lie higher."]}}], "rates": {"about": "Rates are by transition-state theory, from each named method's energies on r²SCAN+rVV10's structures, with a value for each temperature. The spread is the range of the methods' logarithms. rev-vdW-DF2 and optB88-vdW are close kin, so their agreement shows little. Gases are ideal, with their translation, rigid rotation, symmetry number and spin. Calculated vibrations are r²SCAN+rVV10's harmonic ones, of the whole molecule and of the surface's light atoms that it engages. A small imaginary one counts as real, and any under 50 cm⁻¹ is raised to that. Estimated vibrations come from a rule of ours, which turns a gas's rigid motions into soft vibrations and is fitted to calculated ones, so their prefactors are only typical ones. On 919 calculated states, most of them outside that fit, it misses the free energy's thermal part by 12% on average (about 13-fold in a rate at 280 °C), and by far more with bulky ligands, so it's shifted to match a like calculated state where there is one. Every site is taken to cover 0.2 nm², to match the calculated one, to ignore its neighbours and to trap each molecule that strikes it while it's empty. Desorption follows from that by detailed balance. “At once” marks a constant over kT/h, about 10¹³ s⁻¹, where this theory fails and no spread is given. A reaction's rate is how fast an unreacted site is converted for good, if that were its only reaction. A product can fall back until its by-product leaves, or until a further step uses it up, which is assumed to take a second. Only the time that a site spends unreacted is counted, so a rate can exceed that step's. A reaction with no barrier, whose product lies below the bound molecule, is taken straight from the gas, with no wait as that molecule, so its rate is an upper limit. The rate includes the wait for a molecule, so it can't exceed the collisions, and methods that all reach that limit may still differ on the barrier. Tunnelling, other conformers and a weakly bound molecule's free gliding are left out, so the spread isn't the whole error. These are single steps on an ideal face, and not rates of growth.", "celsius": [150, 250, 350, 450], "gas_pressure_Pa": 10, "log10_collisions_with_a_site_per_second": [4.2, 4.1, 4.1, 4.1], "the_whole_molecule": {"vibrations": "calculated", "entropy_of_adsorption_J_per_mol_K_at_250_C_and_1_bar": -194, "desorption": {"log10_prefactor_per_second_at_250_C": 18.1, "arrhenius_activation_energy_eV_at_250_C": {"r²SCAN+rVV10": 4.19, "rev-vdW-DF2": 3.57, "optB88-vdW": 3.47}, "log10_rate_constant_per_second": {"r²SCAN+rVV10": [-31.8, -22.3, -15.8, -11.2], "rev-vdW-DF2": [-24.5, -16.4, -10.9, -6.9], "optB88-vdW": [-23.2, -15.3, -10.0, -6.1], "spread": [8.6, 7.0, 5.8, 5.1]}}, "log10_share_of_sites_taken_if_it_did_not_react": {"r²SCAN+rVV10": [0.0, 0.0, 0.0, 0.0], "rev-vdW-DF2": [0.0, 0.0, 0.0, 0.0], "optB88-vdW": [0.0, 0.0, 0.0, 0.0], "spread": [0.0, 0.0, 0.0, 0.0]}}, "reactions": [{"equation": "MoO₂Br₂ → MoO₂Br* + Br*", "note": "No barrier was found on the path to its product, so its rate is an upper limit.", "vibrations": "calculated", "log10_chance_that_a_colliding_molecule_reacts_before_it_leaves": {"r²SCAN+rVV10": [0.0, 0.0, 0.0, 0.0], "rev-vdW-DF2": [0.0, 0.0, 0.0, 0.0], "optB88-vdW": [0.0, 0.0, 0.0, 0.0], "spread": [0.0, 0.0, 0.0, 0.0]}, "log10_rate_per_site_per_second_if_it_were_the_only_reaction": {"r²SCAN+rVV10": [4.2, 4.1, 4.1, 4.1], "rev-vdW-DF2": [4.2, 4.1, 4.1, 4.1], "optB88-vdW": [4.2, 4.1, 4.1, 4.1], "spread": [0.0, 0.0, 0.0, 0.0]}}, {"equation": "MoO₂Br₂ → MoOBr₂* + O*", "note": "An approximate top stands in for its transition state, so its rate is rough. By r²SCAN+rVV10 at 150 °C its product mostly falls back, so its rate rests on the assumed further step, and would be higher if that is quicker, as when its parts move apart on the metal or one of them desorbs.", "vibrations": "calculated and estimated", "over_its_transition_state_from_the_bound_molecule": {"log10_prefactor_per_second_at_250_C": 13.5, "log10_rate_constant_per_second": {"r²SCAN+rVV10": [2.3, 4.5, 5.9, 7.0], "rev-vdW-DF2": [2.9, 5.0, 6.3, 7.4], "optB88-vdW": [3.5, 5.4, 6.7, 7.7], "spread": [1.2, 0.9, 0.8, 0.7]}}, "log10_rate_per_site_per_second_if_it_were_the_only_reaction": {"r²SCAN+rVV10": [-2.7, -2.1, -1.7, -1.4], "rev-vdW-DF2": [-3.0, -2.3, -1.9, -1.6], "optB88-vdW": [-3.0, -2.4, -1.9, -1.6], "spread": [0.3, 0.3, 0.2, 0.2]}}]}, "notes_on_the_results": {"doubts": ["The bound molecule has a bond far longer than in the gas (Mo–Br, by 21%), so it's only loosely called whole."]}, "run_times": ["placing of the adsorbate's starts, by geometry alone: 2 s on 4 vCPUs (Intel Xeon).", "relaxations with a learned potential, and not DFT, 2 runs (69 atoms): 2 to 34 s each on one shared H100.", "anneals by molecular dynamics, and relaxations with a learned potential, and not DFT, 3 runs (69 atoms): 31 to 63 s each on one shared H100.", "search for poses with the learned potential PET-MAD-S 1.6.0 and D3 (69 atoms): 859 s on 16 vCPUs (Intel Xeon).", "r²SCAN+rVV10 relaxation, with the learned potential PET-MAD choosing the steps, 9 runs (64 to 69 atoms): 88 to 1,237 s each on 16 vCPUs (AMD EPYC, Intel Xeon).", "r²SCAN+rVV10 single point, with a search for lower electronic states, 12 runs (64 to 69 atoms): 602 to 1,544 s each on 16 vCPUs (AMD EPYC, Intel Xeon).", "r²SCAN+rVV10 relaxation of a molecule in the DFT code, with the learned potential PET-MAD choosing the steps (5 atoms): 19 s on 8 vCPUs (AMD EPYC).", "r²SCAN+rVV10 single point of a molecule in the DFT code, with a search for lower electronic states (5 atoms): 58 s on 8 vCPUs (Intel Xeon).", "search for the step's paths with the learned potential PET-MAD and D3(BJ), 2 runs (69 atoms): 657 to 1,711 s each on 32 vCPUs (AMD EPYC, Intel Xeon).", "r²SCAN+rVV10 search for saddles and their ends in the DFT code, with the learned potential PET-MAD choosing the steps, 2 runs (69 atoms): 2,699 to 20,273 s each on 32 vCPUs (Intel Xeon).", "rev-vdW-DF2 single point of a molecule in the DFT code, with a search for lower electronic states (5 atoms): 26 s on 8 vCPUs (AMD EPYC).", "optB88-vdW single point of a molecule in the DFT code, with a search for lower electronic states (5 atoms): 45 s on 8 vCPUs (Intel Xeon).", "RPBE single point of a molecule in the DFT code, with a search for lower electronic states (5 atoms): 24 s on 8 vCPUs (AMD EPYC).", "rev-vdW-DF2 single point, with a search for lower electronic states, 5 runs (64 to 69 atoms): 295 to 757 s each on 16 vCPUs (AMD EPYC, Intel Xeon).", "optB88-vdW single point, with a search for lower electronic states, 5 runs (64 to 69 atoms): 277 to 645 s each on 16 vCPUs (AMD EPYC, Intel Xeon).", "RPBE single point, with a search for lower electronic states, 5 runs (64 to 69 atoms): 207 to 580 s each on 16 vCPUs (AMD EPYC, Intel Xeon).", "rev-vdW-DF2 single points on 4 structures in the DFT code, with a search for lower electronic states (69 atoms): 1,818 s on 16 vCPUs (Intel Xeon).", "optB88-vdW single points on 4 structures in the DFT code, with a search for lower electronic states (69 atoms): 1,735 s on 16 vCPUs (Intel Xeon).", "RPBE single points on 4 structures in the DFT code, with a search for lower electronic states (69 atoms): 2,966 s on 16 vCPUs (Intel Xeon).", "r²SCAN+rVV10 force constants by finite differences in the DFT code, 5 runs (64 to 69 atoms): 229 to 3,784 s each on 16 vCPUs (AMD EPYC, Intel Xeon).", "r²SCAN+rVV10 force constants by finite differences in the DFT code (5 atoms): 104 s on 8 vCPUs (AMD EPYC)."]}